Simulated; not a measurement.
{"formula": "CuAuSn", "space_group": "I4/mmm", "property": "plasma frequency and Fermi velocity", "method": {"name": "r²SCAN", "program": "The DFT code and BoltzTraP2 26.3.1", "known_error": "In our tests on 28 metals, its plasma frequencies missed the measured ones by 13% in the median and were mostly too high, most of all in the magnets Fe and FeSn, at 1.7 and 2.6 times the measured."}, "notes": ["BoltzTraP2 interpolated the bands from 180 irreducible k-points. The sums over the Fermi surface are at 300 K, without spin–orbit coupling. The plasma frequency is Drude's, unscreened. All electrons are taken to have one mean free path λ, which isn't calculated. Correlations that make electrons heavier are left out."], "values": {"plasma_frequency_eV": 7.14, "rms_fermi_velocity_1e5_m_per_s": 11.1, "resistivity_times_mean_free_path_1e-16_ohm_m2": 11.2, "lowest_plasma_frequency_eV": 5.39, "highest_plasma_frequency_eV": 7.87, "resistivity_times_mean_free_path_along_best_axis_1e-16_ohm_m2": 9.5, "resistivity_times_mean_free_path_along_worst_axis_1e-16_ohm_m2": 17.4}, "structure": {"cell": {"a": 4.101, "c": 12.884}, "sites": [["Cu", "4c", 0, 0.5, 0], ["Au", "4e", 0, 0, 0.1312], ["Sn", "4e", 0, 0, 0.3448]], "relaxed_in": "r²SCAN", "starting_structure": "a calculated one from the Materials Project"}, "ground_state": {"method": "r²SCAN", "program": "dft", "energy_above_hull_meV_per_atom": 24, "magnetic_order": "none"}, "notes_on_the_results": {"notes": ["The plasma frequency is 7.87 eV in the ab plane and 5.39 along c, with a root mean square of 7.14.", "The resistivity times λ is 9.50 × 10⁻¹⁶ Ω m² in the ab plane and 17.4 along c, with a harmonic mean of 11.2."]}, "run_times": {"this_property": ["r²SCAN single point with band energies, 3 runs (6 atoms, 400 k-points): from 8 s (bands at 87 k-points) to 25 s (bands at 320 k-points) on 4 vCPUs, summing to 44 s.", "BoltzTraP2, band interpolation and Boltzmann transport, 2 runs (6 atoms, 6 bands): 12 s (87 irreducible k-points) and 16 s (180 irreducible k-points) on 4 vCPUs (AMD EPYC).", "Together these used 4.8 vCPU-minutes."]}}